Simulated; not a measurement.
{"formula": "Y2Pt2Ga", "space_group": "C2/c", "property": "optical response and colour of a metal", "method": {"name": "r²SCAN", "program": "dft", "known_error": "In our tests on 21 metals, its reflectance near 633 nm missed the measured one by 4 percentage points in the median, but by 19 to 28 in copper, TiN and AuAl₂, and in an earlier test by 38 in VN."}, "notes": ["The spectrum is that of independent particles, without local fields or spin–orbit coupling. The free electrons' damping isn't calculated, but taken as 0.1 eV. The transitions between bands are smeared by 0.1 eV, and their lifetimes, which would smooth peaks and dips, are left out.", "A reflectance is a flat surface's at normal incidence, and the colour is that of its mirror reflection in daylight. They and ε are means over polarisations. The film is free-standing and has that mean ε, and the sunlight is AM1.5G. The sphere is far smaller than the wavelength, and a value for a range is a mean over photon energy.", "The lowest plasmon is taken as the first energy at which ε₁ rises through zero with an ε₂ under 2, or under 5 if that zero is sharp. The strongest peak of energy loss can lie far higher. Over 8 eV ε₁ often grazes zero, so the plasmon can be many eV wide, and another zero could have counted. Its energy hasn't been tested against measurement."], "structure": {"cell": {"a": 9.758, "b": 5.52, "c": 7.879, "beta": 104.55}, "sites": [["Y", "8f", 0.1511, 0.1434, 0.1513], ["Pt", "8f", 0.1304, 0.3686, 0.4996], ["Ga", "4e", 0, 0.6652, 0.25]], "relaxed_in": "r²SCAN", "starting_structure": "a calculated one from the Alexandria database"}, "values": {"unscreened_plasma_energy_of_free_electrons_eV": 3.09, "least_unscreened_plasma_energy_over_polarisations_eV": 2.47, "polarisation_of_plasmon_and_onset": "in the direction in which the crystal conducts best", "lowest_plasmon_eV": 12.97, "interband_onset_eV": null, "reflectance_percent": {"450 nm": 43, "550 nm": 52, "633 nm": 59, "650 nm": 59}, "permittivity_at_633_nm": {"ε1": -4.9, "ε2": 16}, "interband_ε2": {"0.5 eV": 72, "0.75 eV": 50, "1 eV": 36, "1.25 eV": 28, "1.5 eV": 23, "2 eV": 15, "3 eV": 8.4, "5 eV": 8.3}, "plasmonic_quality_−ε1/ε2_at_633_nm": 0.29, "colour_CIELAB": {"L*": 78, "a*": 2, "b*": 10, "C*": 10}, "sunlight_absorbed_by_an_opaque_piece_percent": 42, "daylight_through_a_10_nm_film_percent": 33, "width_of_hyperbolic_range_eV": 0.0, "absorption_of_a_small_sphere_in_water_um2_per_um3": {"400 to 700 nm": 23, "700 to 1350 nm": 5.0}, "mean_interband_ε2_from_800_to_2500_nm": 39}, "ground_state": {"method": "r²SCAN", "program": "dft", "energy_above_hull_meV_per_atom": 66, "magnetic_order": "none"}, "notes_on_the_results": {"notes": ["The free electrons' plasma energy is 3.09 eV (3.7 nearly perpendicular to the ab plane, 3.0 along b and 2.5 at 6° from a). The plasmon is given for light polarised in the direction in which the crystal conducts best. That polarisation's ε₁ first rises through zero at 2.88 eV, but with an ε₂ of 6.0 that is too damped to count as a plasmon. The lowest zero that is sharp, or has little loss, is the plasmon at 12.97 eV.", "Up to 8 eV, the mean ε₂ of the transitions between bands has a local peak of 11 at 4.4 eV. For light polarised in the direction in which the crystal conducts best, the ε₂ of the transitions between bands is already over 1 at 0.3 eV, the lowest energy that is looked at, so no onset is given. A clear window, in which it stays under 1 just above the plasmon, is looked for only where the plasmon lies under 5 eV.", "At 633 nm, depending on the polarisation, the reflectance runs from 56 to 64%, a contrast of 8 points.", "The absorption of a small sphere of it in water has no strong, clear peak between 0.5 and 5 eV, but rises to 61 μm² per μm³ by 5 eV. The sphere's plasmon needs ε₁ near −3.5 and a small ε₂.", "From 2.81 eV to 4.59 eV, ε₁ is negative for one polarisation and positive for another, and that is the widest of several such stretches. But to count as hyperbolic it has to be larger in size than ε₂ in both, and no such range is 0.05 eV wide. Within that stretch it comes nearest at 3.24 eV, where ε is −2.1 + 11i at 11° from a and 2.8 + 5.8i at 26° from c."]}, "run_times": {"this_property": ["r²SCAN single point with independent-particle optics (10 atoms, 300 k-points, 150-point k-mesh for the optics, 171 bands, k·p interpolation between the k-points): 56 s on 16 vCPUs (AMD EPYC)."]}}